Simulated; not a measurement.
{"formula": "Na2MgGeS4", "space_group": "I-4", "property": "effective masses", "method": {"name": "r²SCAN without spin–orbit coupling or phonons, as the bare bands' conductivity masses, averaged over each edge's carriers at 300 K", "program": "The DFT code and BoltzTraP2 26.3.1", "known_error": "In our tests against HSE06 with spin–orbit coupling, r²SCAN's mean masses were 8% off for the electrons of 12 semiconductors and 13% off for the holes of nine, which were mostly too light."}, "notes": ["A carrier's mass is the harmonic mean over directions.", "The distance to the next band is the least at one k-point, among the states within 0.1 eV of the edge.", "Coordinates of k are in the reciprocal axes of the conventional cell.", "The remaining notes are on the crystal's structure and ground state.", "The gap in r²SCAN is typically 20 to 30% too narrow, by our tests."], "caution": "Some of these results are doubtful; see the notes after them.", "structure": {"cell": {"a": 6.444, "c": 9.162}, "sites": [["Na", "2a", 0, 0, 0], ["Na", "2c", 0, 0.5, 0.25], ["Mg", "2b", 0, 0, 0.5], ["Ge", "2d", 0, 0.5, 0.75], ["S", "8g", 0.1895, 0.2762, 0.6227]], "relaxed_in": "r²SCAN", "starting_structure": "a calculated one from the Open Quantum Materials Database"}, "values": {"electron_mass_mₑ": 1.0, "electron_masses_by_direction_mₑ": {"in the ab plane": 1.3, "along c": 0.78}, "electron_density_of_states_mass_mₑ": 1.2, "effective_density_of_conduction_states_at_300_K_per_cm3": 3.3e+19, "conduction_bottom_at": "zone-boundary point k = (0, 0, 1)", "distance_to_the_next_conduction_band_eV": 1.08, "hole_mass_mₑ": 2.0, "hole_masses_by_direction_mₑ": {"in the ab plane": 2.6, "along c": 1.4}, "hole_density_of_states_mass_mₑ": 2.1, "effective_density_of_valence_states_at_300_K_per_cm3": 7.6e+19, "valence_top_at": "Γ", "distance_to_the_next_valence_band_eV": 0.07}, "ground_state": {"method": "r²SCAN", "program": "dft", "energy_above_hull_meV_per_atom": 19, "magnetic_order": "none"}, "notes_on_the_results": {"notes": ["HSE06 puts the conduction bottom at Γ, so the electrons' masses may differ from these."]}, "run_times": {"this_property": ["r²SCAN single point with band energies, 2 runs (8 atoms, 4×4×4 k-mesh): 7 s (bands at 3 k-points) and 11 s (bands at 48 k-points) on 4 vCPUs (Intel Xeon).", "r²SCAN single point with band energies, 4 runs (8 atoms, 4×4×4 k-mesh): from 8 s (bands at 287 k-points) to 19 s (bands at 320 k-points) on 16 vCPUs (Intel Xeon), summing to 53 s.", "BoltzTraP2, band interpolation and Boltzmann transport (8 atoms, 4 bands, 565 irreducible k-points): 40 s on 4 vCPUs (Intel Xeon).", "Together these used 18 vCPU-minutes."]}}